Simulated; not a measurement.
{"formula": "Ta", "space_group": "Im-3m", "property": "a calculation that gave no result", "of": {"calculation": "a core-hole calculation", "settings": {"element": "Ta", "functional": "hse06"}}, "method": {"name": "a core-hole calculation in HSE06, for the crystal as relaxed in r²SCAN", "program": "dft"}, "notes": ["The remaining notes are on the crystal's structure and ground state.", "A real form can lie above another if it is made at high pressure or temperature. DFT can also misrank two forms, as r²SCAN puts rutile above anatase, and hcp Co above bcc."], "caution": "The crystal's structure or ground state is in some doubt; see the notes after the results.", "structure": {"cell": {"a": 3.305}, "sites": [["Ta", "2a", 0, 0, 0]], "relaxed_in": "r²SCAN", "starting_structure": "a measured one from the Crystallography Open Database"}, "ground_state": {"method": "r²SCAN", "program": "dft", "energy_above_hull_meV_per_atom": 9, "magnetic_order": "none"}, "notes_on_the_results": {"notes": ["The DFT code gave no binding energy, since with the hole the supercell's moments or occupations changed by more than it allows for a hole.", "The remaining notes are on the crystal's structure and ground state.", "The crystal lies 9 meV per atom above another structure of this formula, a measured one (COD 2105715) in space group P-42_1m."]}, "run_times": {"this_calculation": ["HSE06 single point (1 atom, 12×12×12 k-mesh): 12 s on 16 vCPUs (AMD EPYC).", "HSE06 ΔSCF core-level binding energy from a ground state and a spin-polarised core-hole run, with its final state rejected (27 atoms, 4×4×4 k-mesh): 13 min on 16 vCPUs (AMD EPYC).", "Together these used 3.4 vCPU-hours."]}}